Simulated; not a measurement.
{"fragment": "NH2N", "formula": "H2N2", "face": "Mo(321)", "about": "Part of a network of reactions for the thermal atomic layer deposition of Mo on itself. The slab was cut from the crystal at rev-vdW-DF2's lattice (a = 3.149 Å), and is 8.2 Å thick, with its lowest 45% of atoms held. It has narrow (110) terraces, between close-packed steps. In rev-vdW-DF2's tests of this slab with Cl, CO and an adatom, a finer k-mesh than the energies' moved an energy of adsorption by up to 0.02 eV (0.9%), a wider cell (where the site was the same) by 0.010 eV (0.5%), and more held layers by 0.007 eV (0.4%), where the percentages are of those energies' mean size.", "method": "Plane-wave PAW DFT. rev-vdW-DF2 made the structures and vibrations, from starts that learned potentials proposed, and r²SCAN+rVV10, optB88-vdW and RPBE are single points on those structures. optB88-vdW is close kin to rev-vdW-DF2, so their agreement shows little, and RPBE has no dispersion, so it binds large fragments too weakly. A star marks what is adsorbed. Each fragment is alone in its cell on a clean face, where a film that grows is crowded and rough. Energies are electronic, with no zero-point energy unless they say so. The slab is Mo66, with its lowest 30 atoms held, in a cell of 1.11 nm² by 25 Å, with a dipole correction. Its k-mesh is 2×2 shifted for structures and 3×3 for energies, which are extrapolated from a Gaussian smearing of 0.2 eV. Each energy had a search for lower electronic states. rev-vdW-DF2's also tested for a magnet, and the other methods have spin only where it found one. Free molecules and solids were relaxed in rev-vdW-DF2 too, in cells and meshes of their own, and each method has one cutoff for them and the slab. Atoms count as bonded within 1.22 times the sum of their covalent radii plus 0.1 Å, and hollows of different stacking aren't told apart. Wavenumbers are with the slab held still, so by the reduced mass the stretch of a bond to one of its atoms is too low, by up to about half where that atom is much the lighter.", "search": "The learned potential PET-MAD relaxed 40 starts, which were made by docking it at random sites. It then tried 16 changes to the lowest. Another learned potential relaxed 96 more starts. DFT relaxed 5 of the proposed structures.", "known_errors": ["Against 9 binding energies of H, O and small molecules on Ru, Rh and Ir, derived from measurements, the mean absolute error was 0.33 eV (29% of the mean size) in rev-vdW-DF2, 0.49 (43%) in r²SCAN+rVV10, 0.33 (29%) in optB88-vdW and 0.29 (25%) in RPBE. In rev-vdW-DF2, all of them were too strong. RPBE's error is mostly that of NH₃ and two alkanes, which it binds too weakly or not at all. In rev-vdW-DF2, 7 differences between them of over 0.2 eV (0.61 on average) were 25% off, and 100% had the right sign. So rev-vdW-DF2 missed our pass mark (0.2 eV and 25%, with differences under 50% off and 85% right in sign). Trends between faces are barely tested. No measured case had a halogen, a precursor or a large ligand, or was on Mo or a compound.", "A random 75 early fragments were searched again, about three times as hard and from another seed. In rev-vdW-DF2 that found a state over 0.1 eV lower (3% of a mean formation energy) in 6 of them, by at most 0.8 eV. The larger ones among them had had about 50 to 65 starts on PET-MAD, where later ones have 112."], "formation_energy_eV": {"reaction": "2 NH3(g) → NH2N* + 2 H2(g)", "rev-vdW-DF2": -0.24, "r²SCAN+rVV10": -0.19, "optB88-vdW": -0.24, "RPBE": 0.62, "range": "0.86 eV, 267% of their mean size (0.05 eV without RPBE)", "signs": "differ, but only by RPBE's"}, "in_rev-vdW-DF2": {"bonded": "N to 3 Mo; N to 1 Mo", "bonds_to_the_slab_Å": {"N1–Mo(s)": [2.06, 2.06, 2.23], "N2–Mo(s)": [2.25]}, "own_bonds_Å": {"N1–N2": 1.42, "N2–H3": 1.03, "N2–H4": 1.03}, "bader_charge_e": -0.83, "bader_charges_e": {"N1": -0.89, "N2": -0.72, "H3": 0.39, "H4": 0.39}, "work_function_eV": {"clean": 4.45, "with_it": 4.0}, "d_band_centre_of_the_bonded_atoms_when_clean_eV": -0.17, "largest_move_of_a_slab_atom_Å": 0.22, "wavenumbers_cm-1": "175 225 335 424 454 569 813 1029 1172 1547 3291 3403", "poses_and_their_eV_above_it_on_the_structures_mesh": [["N to 3 Mo; N to 1 Mo", 0.0], ["N to 3 Mo; N to 1 Mo", 0.11], ["N to 3 Mo; N to 1 Mo", 0.25], ["N to 3 Mo; N to 1 Mo", 0.27]], "structure_Å": "N1 0.00 0.00 1.08; N2 -1.03 -0.82 1.60; H3 -1.71 -0.30 2.17; H4 -0.68 -1.66 2.08; Mo(s) -1.17 -0.78 -0.65; Mo(s) -0.26 1.77 0.06; Mo(s) 1.75 -0.38 0.05"}, "run_times": ["a search for a fragment's poses with the learned potential PET-MAD (70 atoms): 148 s on 16 vCPUs (AMD EPYC).", "relaxations with a learned potential, and not DFT (70 atoms): 16 s on one shared H100.", "rev-vdW-DF2 relaxation of a slab, 6 runs (66 to 70 atoms): 29 to 229 s each on 16 vCPUs (AMD EPYC).", "rev-vdW-DF2 single point on a slab, with a search for lower electronic states, 3 runs (66 to 70 atoms): 16 to 481 s each on 16 vCPUs (AMD EPYC).", "r²SCAN+rVV10 single point on a slab, with a search for lower electronic states, 2 runs (66 to 70 atoms): 117 to 205 s each on 16 vCPUs (AMD EPYC).", "optB88-vdW single point on a slab, with a search for lower electronic states, 2 runs (66 to 70 atoms): 36 to 57 s each on 16 vCPUs (AMD EPYC).", "RPBE single point on a slab, with a search for lower electronic states, 2 runs (66 to 70 atoms): 34 to 72 s each on 16 vCPUs (AMD EPYC).", "rev-vdW-DF2 force constants of an adsorbate by finite differences in the DFT code (70 atoms): 584 s on 16 vCPUs (AMD EPYC)."]}